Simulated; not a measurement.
{"formula": "BaIrV2O8", "space_group": "P-3", "property": "a calculation that gave no result", "of": {"calculation": "magnetocrystalline anisotropy", "settings": {"functional": "r2SCAN", "self-consistent": false}}, "method": {"name": "magnetocrystalline anisotropy, for the crystal as relaxed in r²SCAN", "program": "dft"}, "notes": ["The remaining notes are on the crystal's structure and ground state.", "The ground state's two gaps alone don't show whether spin–orbit coupling has inverted the bands.", "The magnetic orders were compared without spin–orbit coupling, which is strong on Ir, and can change which is lowest.", "r²SCAN can choose the wrong magnetic order, or give one to a crystal that really has none."], "caution": "The crystal's structure or ground state is in some doubt; see the notes after the results.", "structure": {"cell": {"a": 5.269, "c": 7.353}, "sites": [["Ba", "1a", 0, 0, 0], ["Ir", "1b", 0, 0, 0.5], ["V", "2d", "1/3", "2/3", 0.2706], ["O", "2d", "1/3", "2/3", 0.0459], ["O", "6g", 0.0616, 0.3189, 0.3352]], "relaxed_in": "r²SCAN", "starting_structure": "a calculated one from the Alexandria database"}, "ground_state": {"method": "r²SCAN", "program": "dft", "energy_above_hull_meV_per_atom": 59, "magnetic_order": "antiferromagnetic", "kind_of_order_is_decided_in_this_method": false}, "notes_on_the_results": {"notes": ["The anisotropy is not settled, since the spins' response to spin–orbit coupling could not be solved in second variation. Self-consistent runs, which don't need that response, weren't made.", "The remaining notes are on the crystal's structure and ground state.", "The magnetic order is undecided, since the lowest states are too close to rank with confidence.", "Without a U, the gap in r²SCAN of a compound with moments on an open d shell can be several times too narrow.", "Spin–orbit coupling takes the ground state's largest spin moment from 0.45 to 0.17 μB."]}, "run_times": {"this_calculation": ["r²SCAN single point with force-theorem magnetic anisotropy, stopped by an error (24 atoms, 50 k-points, spin-polarised): 85 s on 16 vCPUs (AMD EPYC).", "r²SCAN single point (24 atoms, 50 k-points, spin-polarised): 63 s on 16 vCPUs (AMD EPYC).", "pymatgen, Ewald sums of magnetic dipoles: 1 s on 4 vCPUs (AMD EPYC).", "Together these used 40 vCPU-minutes."]}}